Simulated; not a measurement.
{"material": "amorphous Si₆₄Mg₂₆Sc₁₀ oxynitride with 14% N", "family": "silicate, aluminate and oxynitride glasses", "design": {"Al": 0, "Mg": 26, "Sr": 0, "La": 0, "Y": 0, "Sc": 10, "Ta": 0, "Ti": 0, "nitrogen": 14}, "nominal_atomic_percent": {"Si": 24.81, "Mg": 10.08, "Sc": 3.88, "O": 52.66, "N": 8.57}, "method": "A learned potential (a NEP fitted to r²SCAN) cooled 16 melts of about 401 atoms from 4006 K at 7 K/ps in LAMMPS. Anions were kept from pairing in the melts, and any percentage of N in the name is of the anions. The densities and neighbours are the potential's, at 300 K, over the 16 that stayed amorphous. The mean coordination counts the anions around a cation, which lie within 2.7 Å of Mg, 2.75 Å of Sc and 2.1 Å of Si, or 0.1 Å more for nitrogen. The neighbours are counted in the same way. The rest are means over small cells, which the potential quenched faster. r²SCAN in the DFT code relaxed the atoms without spin, in a cell whose volume the potential had set, and HSE06 was run on the result. A gap lies between a cell's highest filled and lowest empty levels at Γ, so tail and defect states count. The formation energy is from the elements' crystals and O₂ and N₂ molecules, with no correction. The quench is many orders of magnitude faster than any real melt's, and the glass has no hydrogen or pores, so a deposited film may be denser or lighter. This composition may crystallise, unmix or lose nitrogen when it is really melted.", "check_against_measurements": {"summary": "This method's density was compared with 56 measurements on bulk silicate, aluminate and oxynitride glasses, of which 23 were new after the potential's last refit. It was 4% low on average and 11% low at worst, in the only glass with Ta, and a change between two glasses was off by 3.7% (root mean square). Only one glass had Ti, and every one with nitrogen also had Mg, Sr, Sc, Y or La. The number density is the same quantity over the known mean mass, so it has the same errors. No deposited film was compared, and nor was any gap, formation energy or coordination number.", "properties": {"density": {"bar": "met", "least_change_taken_as_resolved": "8%"}, "number density": {"bar": "met", "least_change_taken_as_resolved": "8%"}}}, "density_g_per_cm3": {"mean": 2.679, "standard_error": 0.009}, "atoms_per_nm3": {"mean": 77.613, "standard_error": 0.246}, "mean_coordination": {"mean": 4.345, "standard_error": 0.007}, "formation_energy_ev_per_atom": {"mean": -2.684, "standard_error": 0.006}, "r2scan_gap_ev": {"mean": 3.601, "standard_error": 0.13}, "hse06_gap_ev": {"mean": 4.729, "standard_error": 0.102}, "each_glass_density_g_per_cm3": [2.647, 2.688, 2.672, 2.704, 2.692, 2.712, 2.631, 2.655, 2.664, 2.716, 2.691, 2.603, 2.649, 2.705, 2.711, 2.728], "neighbours": {"Mg": {"O": {"number": 4.248, "distance_angstrom": 2.095}, "N": {"number": 0.509, "distance_angstrom": 2.2}}, "Sc": {"O": {"number": 4.695, "distance_angstrom": 2.154}, "N": {"number": 0.755, "distance_angstrom": 2.229}}, "Si": {"O": {"number": 3.197, "distance_angstrom": 1.64}, "N": {"number": 0.808, "distance_angstrom": 1.713}}}, "small_cells": {"asked": 6, "relaxed": 6, "with_hse06": 6, "whose_relaxation_ended_early": 0, "with_crystalline_order": 0}, "run_times": ["a learned potential's quench at 7 K/ps in LAMMPS, 4 melts to a run, 4 runs (400 to 402 atoms): 4,708 to 4,793 s each on 4 vCPUs (AMD EPYC).", "a learned potential's quench of 6 small cells in LAMMPS (80 atoms): 289 s on 4 vCPUs (AMD EPYC).", "r²SCAN relaxation, 6 runs (80 atoms): 16 to 128 s each on 16 vCPUs (AMD EPYC).", "r²SCAN single point, 6 runs (80 atoms): 7 to 19 s each on 16 vCPUs (AMD EPYC).", "HSE06 single point, 6 runs (80 atoms): 12 to 20 s each on 16 vCPUs (AMD EPYC)."]}